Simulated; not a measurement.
{"formula": "Mg(ClO2)2·6H2O", "space_group": "P4_2/nmc", "property": "relaxed structure and formation energy", "method": {"name": "r²SCAN+rVV10", "program": "dft", "known_error": "On molecular and organic crystals with hydrogen in our tests, none with a Hubbard U, it put 14 formation energies 0.1 eV per atom below their measured enthalpies, and made volumes 5% too small, on average. Its competing phases and elements may have used any of our builds. Put on one zero, their energies agreed within 0.13 meV per atom in nine of ten, but about one magnetic run in fifty ended in another state."}, "notes": ["A learned potential took the relaxation's first steps, and DFT finished it. No distortion of lower symmetry was looked for, except any that an order of spins or orbitals brings, so the crystal may be unstable against one.", "The hull is built from a list of measured and predicted phases of these elements, in the same method. Most of those were relaxed by a learned potential and then loosely by DFT, which in a few left the potential's cell as it was.", "The formation energy leaves out zero-point energy, which matters with so much hydrogen.", "The cohesive energy is relative to free atoms, and not to free molecules.", "A label such as H1 counts that element's sites, in the structure's order.", "The formation energy is relative to hcp Mg, H₂ molecules, Cl₂ molecules and O₂ molecules.", "Our list of phases has no other structure of this formula, so none was compared.", "In a crystal of molecules, the gap in r²SCAN+rVV10 was typically 35 to 45% narrower than by G₀W₀ in our tests."], "values": {"formation_energy_eV_per_atom": -0.993, "energy_above_hull_meV_per_atom": 91, "cohesive_energy_eV_per_atom": 3.43, "band_gap_eV": 3.71, "gap_is_direct": true, "least_direct_gap_eV": 3.71, "density_g_per_cm3": 1.68, "volume_Å3_per_atom": 10.57, "magnetic_order": "none", "dimensions_of_bonding": 0, "is_polar": false, "nearest_neighbours_Å": {"H–O": 0.97, "Cl–O": 1.58, "Mg–O": 2.03}, "neighbours": {"Mg": "6 O (2 at 2.03 and 4 at 2.05 Å) [MgO₆ octahedron]", "H1": "1 O at 0.97 Å, facing 1 O at 1.79 Å (O–H···O 172°)", "H2": "1 O at 0.98 Å, facing 1 O at 1.73 Å (O–H···O 176°)", "Cl": "2 O at 1.58 Å (108° apart)", "O1 and O2": "2 H at 0.97 to 0.98 Å (110 to 112° apart) and 1 Mg at 2.03 to 2.05 Å", "O3": "1 Cl at 1.58 Å"}, "lowest_mixture_of_other_formulas": [{"formula": "MgCl2·9H2O", "space_group": "C2/c", "share_of_atoms": 0.48, "formation_energy_eV_per_atom": -1.22, "structure_is_by_analogy": true}, {"formula": "MgCl2·4H2O", "space_group": "Pbcn", "share_of_atoms": 0.36, "formation_energy_eV_per_atom": -1.354, "structure_is_from": "the Materials Project"}, {"formula": "O2", "space_group": "C2/m", "share_of_atoms": 0.16, "formation_energy_eV_per_atom": -0.068, "structure_is_from": "the Materials Project"}], "energy_above_that_mixture_meV_per_atom": 91}, "measured": ["Measured on Mg(ClO2)2(H2O)6 (phase not stated): density 1.619 g/cm³."], "structure": {"origin_choice": 2, "cell": {"a": 7.392, "c": 9.668}, "sites": [["Mg", "2a", 0.75, 0.25, 0.75], ["H", "8g", 0.25, 0.6408, 0.5163], ["H", "16h", 0.0563, 0.0559, 0.1934], ["Cl", "4d", 0.25, 0.25, -0.0007], ["O", "4c", 0.75, 0.25, 0.5398], ["O", "8f", 0.0542, 0.9458, 0.25], ["O", "8g", 0.25, 0.0774, 0.5956]], "relaxed_in": "r²SCAN+rVV10", "before_relaxation": {"source": "a calculated one from the Materials Project", "space_group": "P4_2/nmc", "origin_choice": 2, "cell": {"a": 7.468, "c": 10.169}, "sites": [["Mg", "2a", 0.75, 0.25, 0.75], ["H", "8g", 0.25, 0.6418, 0.5105], ["H", "16h", 0.055, 0.0564, 0.1948], ["Cl", "4d", 0.25, 0.25, 0.0094], ["O", "4c", 0.75, 0.25, 0.5443], ["O", "8f", 0.0533, 0.9467, 0.25], ["O", "8g", 0.25, 0.0763, 0.6003]]}}, "notes_on_the_results": {"notes": ["The strongest bonds, judged by their lengths, form separate MgO₆H₁₂ and ClO₂ groups, and the shortest contact between those is H–O at 1.73 Å. Between atoms other than H it is O–O at 2.70 Å.", "The relaxed crystal is itself among the listed phases, one from the Materials Project, and the Materials Project or the COD lists a sample in its space group.", "No moments survive from a start with parallel spins.", "The band gap is direct, at Γ. The valence bands are as high at M, to within 0.01 eV."]}, "run_times": {"relaxation_and_ground_state": ["The learned potential PET-MAD, first guess at the structure, which DFT may not use (50 atoms): 16 s on 4 vCPUs (AMD EPYC).", "r²SCAN+rVV10 single point (50 atoms, 36 k-points, spin-polarised): 11 s on 16 vCPUs (AMD EPYC).", "r²SCAN+rVV10 relaxation, 2 runs (50 atoms): 14 s (72 k-points, 2 steps) and 17 s (36 k-points, 9 steps) on 16 vCPUs (AMD EPYC).", "r²SCAN+rVV10 single point with band energies, 2 runs (50 atoms, 3×3×3 k-mesh): 8 s (bands at 14 k-points) and 11 s (bands at 29 k-points) on 16 vCPUs.", "Together these used 17 vCPU-minutes."]}}